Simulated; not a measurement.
{"formula": "K2HfTeO6", "space_group": "Fm-3m", "property": "band gap", "method": {"name": "HSE06, without phonons or spin–orbit coupling, but for the values that name the coupling", "program": "dft", "known_error": "In our tests on crystals other than halides to which it gave 4 to 6 eV, HSE06 missed 14 measured band gaps by 0.4 eV on average, nearly always too narrow, and 28 edges of absorption by as much, either way."}, "notes": ["The change that spin–orbit coupling makes to the gap is from HSE06 made self-consistent with it."], "values": {"band_gap_eV": 4.37, "gap_type": "indirect", "valence_top_at": "Γ", "conduction_bottom_at": "X", "least_direct_gap_eV": 4.4, "least_direct_gap_at": "X", "band_gap_with_spin_orbit_eV": 4.37, "least_direct_gap_with_spin_orbit_eV": 4.41}, "structure": {"cell": {"a": 8.008}, "sites": [["K", "8c", 0.25, 0.25, 0.25], ["Hf", "4a", 0, 0, 0], ["Te", "4b", 0.5, 0.5, 0.5], ["O", "24e", 0.2595, 0, 0]], "relaxed_in": "r²SCAN", "starting_structure": "a calculated one from the Open Quantum Materials Database"}, "ground_state": {"method": "r²SCAN", "program": "dft", "energy_above_hull_meV_per_atom": 0, "band_gap_eV": 3.23, "band_gap_with_spin_orbit_eV": 3.23, "magnetic_order": "none"}, "run_times": {"this_property": ["HSE06 single point (10 atoms, 4×4×4 k-mesh): 9 s on 16 vCPUs (AMD EPYC).", "HSE06 single point with band energies (10 atoms, 3×3×3 k-mesh, bands at 1 k-point): 7 s on 16 vCPUs (Intel Xeon).", "HSE06+SOC single point with band energies (10 atoms, 3×3×3 k-mesh, bands at 1 k-point): 29 s on 16 vCPUs (AMD EPYC).", "Together these used 12 vCPU-minutes."]}}